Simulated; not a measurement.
{"series": "Responses to fields and strains: ZrO2 with 2 Al on cation sites and 1 anion vacancy, in a cell of 32 formula units, as a (001) film", "what_changes": "the strain", "about": "These values are gathered from the members' own records, and the series may have further members that aren't given here. A pair of members is compared in the methods that have both. The methods disagree on it if two put it in opposite orders, each by more than any stated margin, and it's otherwise too close to tell if one is within that margin. Signs are counted likewise. A percentage is null where the mean size is within the margin. Agreement between methods doesn't show that they're right.", "quantities": [{"quantity": "the polar phase's static permittivity normal to the film", "methods_and_checks": ["DFT, for one domain at 0 K, from structures that the learned potential PET-MAD proposed. Each functional has its own relaxations. Against measurements, the static permittivity of stress-free cells in r²SCAN+rVV10 had errors of −31 to +145% (8 values) in HfO2 and its alloys and −11 to +27% (6 values) in ZrO2 and its alloys."], "members": [{"member": "-3%", "r²SCAN+rVV10": 32.1, "r²SCAN": 34.3, "PBEsol": 33.4, "LDA": 31.3}, {"member": "-2%", "r²SCAN+rVV10": 34.0, "r²SCAN": 38.3, "PBEsol": 34.9, "LDA": 32.0}, {"member": "-1%", "r²SCAN+rVV10": 39.4, "r²SCAN": 39.5, "PBEsol": 37.9, "LDA": 33.2}, {"member": "0%", "r²SCAN+rVV10": 38.1, "r²SCAN": 37.6, "PBEsol": 40.6, "LDA": 35.9}, {"member": "1%", "note": "In r²SCAN the polar cell lies 25% of the way from the pure phase to the tetragonal phase, so its piezoelectric constants can be far from an undistorted one's.", "r²SCAN+rVV10": 36.4, "r²SCAN": 36.1, "PBEsol": 37.3, "LDA": 39.4}, {"member": "2%", "note": "In r²SCAN+rVV10 the polar cell lies 26% of the way from the pure phase to the tetragonal phase, so its piezoelectric constants can be far from an undistorted one's.", "r²SCAN+rVV10": 35.0, "PBEsol": 35.6, "LDA": 35.8}, {"member": "3%", "note": "No value in r²SCAN+rVV10. It relaxed to a structure nearer to the monoclinic phase."}], "agreement": {"margin": 0.4, "all methods": {"on_each_member's_sign": {"agree": 6, "disagree": 0}, "on_each_pair's_order": {"agree": 8, "disagree": 6, "too_close_to_tell": 1}}, "PBEsol against r²SCAN+rVV10": {"on_each_member's_sign": {"agree": 6, "disagree": 0}, "on_each_pair's_order": {"agree": 14, "disagree": 1}, "mean_difference": 0.783, "mean_absolute_difference_as_percent_of_the_mean_size": 3.6, "mean_absolute_difference_in_changes_between_members_as_percent_of_their_mean_size": 44.0}, "LDA against r²SCAN+rVV10": {"on_each_member's_sign": {"agree": 6, "disagree": 0}, "on_each_pair's_order": {"agree": 10, "disagree": 4, "too_close_to_tell": 1}, "mean_difference": -1.23, "mean_absolute_difference_as_percent_of_the_mean_size": 7.0, "mean_absolute_difference_in_changes_between_members_as_percent_of_their_mean_size": 112.0}, "r²SCAN against r²SCAN+rVV10": {"on_each_member's_sign": {"agree": 5, "disagree": 0}, "on_each_pair's_order": {"agree": 8, "disagree": 2}, "mean_difference": 1.16, "mean_absolute_difference_as_percent_of_the_mean_size": 4.1, "mean_absolute_difference_in_changes_between_members_as_percent_of_their_mean_size": 64.7}}}, {"quantity": "the polar phase's e33, in C/m²", "methods_and_checks": ["DFT, for one domain at 0 K, from structures that the learned potential PET-MAD proposed. Each functional has its own relaxations. Signs are for an axis along the polarisation, as counted from the fluorite structure. This quantity wasn't checked against measurements in HfO2 or ZrO2."], "members": [{"member": "-3%", "r²SCAN+rVV10": -0.28, "r²SCAN": -0.18, "PBEsol": -0.13, "LDA": -0.44}, {"member": "-2%", "r²SCAN+rVV10": -0.73, "r²SCAN": -0.85, "PBEsol": -0.49, "LDA": -0.74}, {"member": "-1%", "r²SCAN+rVV10": -1.48, "r²SCAN": -0.93, "PBEsol": -1.01, "LDA": -1.05}, {"member": "0%", "r²SCAN+rVV10": -1.34, "r²SCAN": -1.01, "PBEsol": -1.4, "LDA": -1.5}, {"member": "1%", "note": "In r²SCAN the polar cell lies 25% of the way from the pure phase to the tetragonal phase, so its piezoelectric constants can be far from an undistorted one's.", "r²SCAN+rVV10": -1.41, "r²SCAN": -1.25, "PBEsol": -1.41, "LDA": -1.93}, {"member": "2%", "note": "In r²SCAN+rVV10 the polar cell lies 26% of the way from the pure phase to the tetragonal phase, so its piezoelectric constants can be far from an undistorted one's.", "r²SCAN+rVV10": -1.63, "PBEsol": -1.65, "LDA": -1.8}, {"member": "3%", "note": "No value in r²SCAN+rVV10. It relaxed to a structure nearer to the monoclinic phase."}], "agreement": {"margin": 0.015, "all methods": {"on_each_member's_sign": {"agree": 6, "disagree": 0}, "on_each_pair's_order": {"agree": 11, "disagree": 3, "too_close_to_tell": 1}}, "PBEsol against r²SCAN+rVV10": {"on_each_member's_sign": {"agree": 6, "disagree": 0}, "on_each_pair's_order": {"agree": 12, "disagree": 2, "too_close_to_tell": 1}, "mean_difference": 0.13, "mean_absolute_difference_as_percent_of_the_mean_size": 13.7, "mean_absolute_difference_in_changes_between_members_as_percent_of_their_mean_size": 39.5}, "LDA against r²SCAN+rVV10": {"on_each_member's_sign": {"agree": 6, "disagree": 0}, "on_each_pair's_order": {"agree": 12, "disagree": 3}, "mean_difference": -0.0983, "mean_absolute_difference_as_percent_of_the_mean_size": 21.1, "mean_absolute_difference_in_changes_between_members_as_percent_of_their_mean_size": 57.7}, "r²SCAN against r²SCAN+rVV10": {"on_each_member's_sign": {"agree": 5, "disagree": 0}, "on_each_pair's_order": {"agree": 8, "disagree": 2}, "mean_difference": 0.204, "mean_absolute_difference_as_percent_of_the_mean_size": 24.0, "mean_absolute_difference_in_changes_between_members_as_percent_of_their_mean_size": 51.0}}}, {"quantity": "the polar phase's d33 with its plane clamped, in pm/V", "methods_and_checks": ["DFT, for one domain at 0 K, from structures that the learned potential PET-MAD proposed. Each functional has its own relaxations. Signs are for an axis along the polarisation, as counted from the fluorite structure. This quantity wasn't checked against measurements in HfO2 or ZrO2."], "members": [{"member": "-3%", "r²SCAN+rVV10": -0.73, "r²SCAN": -0.61, "PBEsol": -0.36, "LDA": -1.04}, {"member": "-2%", "r²SCAN+rVV10": -1.92, "r²SCAN": -2.97, "PBEsol": -1.31, "LDA": -1.8}, {"member": "-1%", "r²SCAN+rVV10": -5.09, "r²SCAN": -2.77, "PBEsol": -2.96, "LDA": -2.65}, {"member": "0%", "r²SCAN+rVV10": -3.79, "r²SCAN": -2.71, "PBEsol": -4.56, "LDA": -4.15}, {"member": "1%", "note": "In r²SCAN the polar cell lies 25% of the way from the pure phase to the tetragonal phase, so its piezoelectric constants can be far from an undistorted one's.", "r²SCAN+rVV10": -3.84, "r²SCAN": -3.38, "PBEsol": -4.07, "LDA": -6.48}, {"member": "2%", "note": "In r²SCAN+rVV10 the polar cell lies 26% of the way from the pure phase to the tetragonal phase, so its piezoelectric constants can be far from an undistorted one's.", "r²SCAN+rVV10": -4.58, "PBEsol": -4.85, "LDA": -5.16}, {"member": "3%", "note": "No value in r²SCAN+rVV10. It relaxed to a structure nearer to the monoclinic phase."}], "agreement": {"margin": 0.05, "all methods": {"on_each_member's_sign": {"agree": 6, "disagree": 0}, "on_each_pair's_order": {"agree": 8, "disagree": 7}}, "PBEsol against r²SCAN+rVV10": {"on_each_member's_sign": {"agree": 6, "disagree": 0}, "on_each_pair's_order": {"agree": 11, "disagree": 3, "too_close_to_tell": 1}, "mean_difference": 0.307, "mean_absolute_difference_as_percent_of_the_mean_size": 22.0, "mean_absolute_difference_in_changes_between_members_as_percent_of_their_mean_size": 59.5}, "LDA against r²SCAN+rVV10": {"on_each_member's_sign": {"agree": 6, "disagree": 0}, "on_each_pair's_order": {"agree": 10, "disagree": 4, "too_close_to_tell": 1}, "mean_difference": -0.222, "mean_absolute_difference_as_percent_of_the_mean_size": 32.3, "mean_absolute_difference_in_changes_between_members_as_percent_of_their_mean_size": 92.4}, "r²SCAN against r²SCAN+rVV10": {"on_each_member's_sign": {"agree": 5, "disagree": 0}, "on_each_pair's_order": {"agree": 6, "disagree": 3, "too_close_to_tell": 1}, "mean_difference": 0.586, "mean_absolute_difference_as_percent_of_the_mean_size": 32.7, "mean_absolute_difference_in_changes_between_members_as_percent_of_their_mean_size": 72.4}}}, {"quantity": "the monoclinic phase's static permittivity normal to the film, with its long axis (when stress-free) along the film's normal and its twofold axis in the film's plane", "methods_and_checks": ["DFT, for one domain at 0 K, from structures that the learned potential PET-MAD proposed. Each functional has its own relaxations. Against measurements, the static permittivity of stress-free cells in r²SCAN+rVV10 had errors of −31 to +145% (8 values) in HfO2 and its alloys and −11 to +27% (6 values) in ZrO2 and its alloys."], "members": [{"member": "-3%", "r²SCAN+rVV10": 15.9, "r²SCAN": 16.2, "PBEsol": 16.5, "LDA": 15.8}, {"member": "-2%", "r²SCAN+rVV10": 16.6, "r²SCAN": 16.4, "PBEsol": 17.9, "LDA": 16.5}, {"member": "-1%", "r²SCAN+rVV10": 16.2, "r²SCAN": 16.4, "PBEsol": 16.8, "LDA": 16.2}, {"member": "0%", "r²SCAN+rVV10": 16.3, "r²SCAN": 16.6, "PBEsol": 16.9, "LDA": 16.1}], "agreement": {"margin": 0.2, "all methods": {"on_each_member's_sign": {"agree": 4, "disagree": 0}, "on_each_pair's_order": {"agree": 1, "disagree": 0, "too_close_to_tell": 5}}, "r²SCAN against r²SCAN+rVV10": {"on_each_member's_sign": {"agree": 4, "disagree": 0}, "on_each_pair's_order": {"agree": 1, "disagree": 0, "too_close_to_tell": 5}, "mean_difference": 0.15, "mean_absolute_difference_as_percent_of_the_mean_size": 1.5, "mean_absolute_difference_in_changes_between_members_as_percent_of_their_mean_size": 72.7}, "PBEsol against r²SCAN+rVV10": {"on_each_member's_sign": {"agree": 4, "disagree": 0}, "on_each_pair's_order": {"agree": 5, "disagree": 0, "too_close_to_tell": 1}, "mean_difference": 0.775, "mean_absolute_difference_as_percent_of_the_mean_size": 4.8, "mean_absolute_difference_in_changes_between_members_as_percent_of_their_mean_size": 95.5}, "LDA against r²SCAN+rVV10": {"on_each_member's_sign": {"agree": 4, "disagree": 0}, "on_each_pair's_order": {"agree": 5, "disagree": 0, "too_close_to_tell": 1}, "mean_difference": -0.1, "mean_absolute_difference_as_percent_of_the_mean_size": 0.6, "mean_absolute_difference_in_changes_between_members_as_percent_of_their_mean_size": 27.3}}}, {"quantity": "the tetragonal phase's static permittivity normal to the film, with its fourfold axis in the film's plane", "methods_and_checks": ["DFT, for one domain at 0 K, from structures that the learned potential PET-MAD proposed. Each functional has its own relaxations. Against measurements, the static permittivity of stress-free cells in r²SCAN+rVV10 had errors of −31 to +145% (8 values) in HfO2 and its alloys and −11 to +27% (6 values) in ZrO2 and its alloys."], "members": [{"member": "-2%", "r²SCAN+rVV10": 43.3, "r²SCAN": 48.4, "PBEsol": 45.9, "LDA": 37.5}, {"member": "-1%", "r²SCAN+rVV10": 47.8, "r²SCAN": 54.2, "PBEsol": 51.4, "LDA": 41.8}, {"member": "0%", "note": "In r²SCAN the tetragonal cell has distorted with the cell's own period, and only 69% of the Hf and Zr that could have eight bonds keep them. That can halve its permittivity. The other methods are in a less distorted form.", "r²SCAN+rVV10": 52.3, "r²SCAN": 49.5, "PBEsol": 57.1, "LDA": 45.7}, {"member": "1%", "note": "In every method the tetragonal cell has distorted with the cell's own period, and only 0 to 57% of the Hf and Zr that could have eight bonds keep them. That can halve its permittivity.", "r²SCAN+rVV10": 36.9, "r²SCAN": 20.0, "LDA": 38.8}], "agreement": {"margin": 0.5, "all methods": {"on_each_member's_sign": {"agree": 4, "disagree": 0}, "on_each_pair's_order": {"agree": 4, "disagree": 2}}, "r²SCAN against r²SCAN+rVV10": {"on_each_member's_sign": {"agree": 4, "disagree": 0}, "on_each_pair's_order": {"agree": 5, "disagree": 1}, "mean_difference": -2.05, "mean_absolute_difference_as_percent_of_the_mean_size": 17.3, "mean_absolute_difference_in_changes_between_members_as_percent_of_their_mean_size": 153.5}, "LDA against r²SCAN+rVV10": {"on_each_member's_sign": {"agree": 4, "disagree": 0}, "on_each_pair's_order": {"agree": 5, "disagree": 1}, "mean_difference": -4.12, "mean_absolute_difference_as_percent_of_the_mean_size": 11.3, "mean_absolute_difference_in_changes_between_members_as_percent_of_their_mean_size": 50.7}, "PBEsol against r²SCAN+rVV10": {"on_each_member's_sign": {"agree": 3, "disagree": 0}, "on_each_pair's_order": {"agree": 3, "disagree": 0}, "mean_difference": 3.67, "mean_absolute_difference_as_percent_of_the_mean_size": 7.7, "mean_absolute_difference_in_changes_between_members_as_percent_of_their_mean_size": 24.4}}}, {"quantity": "the monoclinic phase's static permittivity normal to the film, with its long axis (when stress-free) in the film's plane and its twofold axis in the film's plane", "methods_and_checks": ["DFT, for one domain at 0 K, from structures that the learned potential PET-MAD proposed. Each functional has its own relaxations. Against measurements, the static permittivity of stress-free cells in r²SCAN+rVV10 had errors of −31 to +145% (8 values) in HfO2 and its alloys and −11 to +27% (6 values) in ZrO2 and its alloys."], "members": [{"member": "1%", "r²SCAN+rVV10": 21.6, "r²SCAN": 22.0, "PBEsol": 22.6, "LDA": 21.4}, {"member": "2%", "r²SCAN+rVV10": 21.5, "r²SCAN": 21.8, "PBEsol": 22.4, "LDA": 21.2}, {"member": "3%", "r²SCAN+rVV10": 21.2, "r²SCAN": 21.4, "PBEsol": 22.2, "LDA": 21.1}], "agreement": {"margin": 0.2, "all methods": {"on_each_member's_sign": {"agree": 3, "disagree": 0}, "on_each_pair's_order": {"agree": 1, "disagree": 0, "too_close_to_tell": 2}}, "r²SCAN against r²SCAN+rVV10": {"on_each_member's_sign": {"agree": 3, "disagree": 0}, "on_each_pair's_order": {"agree": 2, "disagree": 0, "too_close_to_tell": 1}, "mean_difference": 0.3, "mean_absolute_difference_as_percent_of_the_mean_size": 1.4, "mean_absolute_difference_in_changes_between_members_as_percent_of_their_mean_size": 50.0}, "PBEsol against r²SCAN+rVV10": {"on_each_member's_sign": {"agree": 3, "disagree": 0}, "on_each_pair's_order": {"agree": 1, "disagree": 0, "too_close_to_tell": 2}, "mean_difference": 0.967, "mean_absolute_difference_as_percent_of_the_mean_size": 4.5, "mean_absolute_difference_in_changes_between_members_as_percent_of_their_mean_size": 25.0}, "LDA against r²SCAN+rVV10": {"on_each_member's_sign": {"agree": 3, "disagree": 0}, "on_each_pair's_order": {"agree": 1, "disagree": 0, "too_close_to_tell": 2}, "mean_difference": -0.2, "mean_absolute_difference_as_percent_of_the_mean_size": 0.9, "mean_absolute_difference_in_changes_between_members_as_percent_of_their_mean_size": 50.0}}}]}